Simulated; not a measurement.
{"formula": "Hg3OCl4", "space_group": "P2_13", "property": "lattice thermal conductivity", "of": {"temperature_K": 300}, "method": {"name": "the phonons' Boltzmann equation with three-phonon, four-phonon and isotope scattering, and wave-like tunnelling between branches, on forces from r²SCAN", "program": "The DFT code, phono3py 4.13 and FourPhonon 1.3, with our own scripts for the force constants", "known_error": "In our test of r²SCAN near 300 K on 7 crystals with such strongly damped phonons, it was typically a factor of 1.4 from the measured value, and mostly too low."}, "notes": ["The conductivity is a mean over directions, for the perfect lattice as it is at 0 K, whether or not that survives to this temperature.", "The force constants were fitted to the forces in 46 randomly displaced supercells, with Born charges found by perturbation theory with r²SCAN.", "The strongest bonds set the cubic forces' share, which says little of a loosely held atom.", "The carriers' medians are weighted by the heat that each mode carries, and that of the free path needn't be the product of the other two. These medians follow whichever modes still carry the heat, so more scattering can raise them.", "Branches are counted from the lowest at each wavevector.", "The phonons' mesh has 125 wavevectors, and a listed mode's share of the heat is that of all its equivalent wavevectors together. The modes nearest Γ also stand for the longer waves that the mesh misses, so their shares, and those of the lowest frequencies, depend on the mesh. The four-phonon rates are sampled at random, so the lifetime and share of a mode that is scattered mostly that way can be far off.", "Tunnelling between branches is in the conductivity, and is left out of the shares of the heat and of the medians.", "An element's sites are numbered in the order in which the structure lists them.", "Wavevectors q are in the reciprocal axes of the conventional cell.", "The values leave out spin–orbit coupling.", "The remaining notes are on the crystal's structure and ground state.", "The gap of a halide in r²SCAN is typically 25 to 35% too narrow, by our tests."], "caution": "Some of these results are doubtful; see the notes after them.", "structure": {"cell": {"a": 9.316}, "sites": [["Hg", "12b", 0.0174, 0.268, 0.4288], ["O", "4a", 0.9296, 0.9296, 0.9296], ["Cl", "4a", 0.321, 0.321, 0.321], ["Cl", "12b", 0.0565, 0.5861, 0.2236]], "relaxed_in": "r²SCAN", "starting_structure": "a measured one from the Crystallography Open Database"}, "values": {"conductivity_W_per_m_K": 0.37, "isotopically_pure_conductivity_W_per_m_K": 0.37, "conductivity_in_100_nm_grains_W_per_m_K": 0.34, "frequency_below_which_heat_is_carried_in_100_nm_grains_cm-1": {"50%": 16, "90%": 34}, "percent_of_heat_by_the_lowest_three_branches_in_100_nm_grains": 82, "lattice_thermal_diffusivity_mm2_per_s": 0.24, "isochoric_heat_capacity_MJ_per_m3_K": 1.52, "heat_carriers": {"median_free_path_nm": 12, "median_speed_km_per_s": 1.1, "median_lifetime_ps": 12, "percent_of_heat_capacity_that_carries_half_the_heat": 0.52}, "frequency_below_which_heat_is_carried_cm-1": {"50%": 15, "90%": 29}, "percent_of_heat_by_frequency_cm-1": {"0 to 10": 23, "10 to 20": 51, "20 to 30": 17, "30 to 40": 3, "40 to 50": 2, "50 to 60": 0, "60 to 70": 1, "over 70": 4}, "percent_of_heat_by_branch": {"1": 33, "2": 27, "3": 24, "4": 4, "5": 0, "6": 1, "7 to 96": 10}, "modes_that_carry_the_most_heat": [{"branch": 3, "at": "q = (1/5, 0, 0)", "equivalent_wavevectors": 6, "frequency_cm-1": 15, "speed_km_per_s": 1.9, "lifetime_ps": 17, "percent_of_heat": 14.3}, {"branch": 2, "at": "q = (1/5, 0, 0)", "equivalent_wavevectors": 6, "frequency_cm-1": 9, "speed_km_per_s": 1.2, "lifetime_ps": 26, "percent_of_heat": 8.3}, {"branch": 1, "at": "q = (1/5, 0, 0)", "equivalent_wavevectors": 6, "frequency_cm-1": 8, "speed_km_per_s": 1.2, "lifetime_ps": 25, "percent_of_heat": 8.1}, {"branch": 2, "at": "q = (1/5, 1/5, 0)", "equivalent_wavevectors": 12, "frequency_cm-1": 13, "speed_km_per_s": 1.2, "lifetime_ps": 14, "percent_of_heat": 7.2}, {"branch": 3, "at": "q = (1/5, 1/5, 0)", "equivalent_wavevectors": 12, "frequency_cm-1": 22, "speed_km_per_s": 1.6, "lifetime_ps": 7.5, "percent_of_heat": 7.2}, {"branch": 1, "at": "q = (1/5, 1/5, 0)", "equivalent_wavevectors": 12, "frequency_cm-1": 9, "speed_km_per_s": 0.88, "lifetime_ps": 23, "percent_of_heat": 6.8}, {"branch": 2, "at": "q = (1/5, 1/5, 1/5)", "equivalent_wavevectors": 8, "frequency_cm-1": 13, "speed_km_per_s": 1.1, "lifetime_ps": 13, "percent_of_heat": 3.6}, {"branch": 1, "at": "q = (2/5, 1/5, 1/5)", "equivalent_wavevectors": 24, "frequency_cm-1": 17, "speed_km_per_s": 0.85, "lifetime_ps": 8.6, "percent_of_heat": 3.5}], "heat_capacity_weighted_anharmonic_linewidth_percent_of_frequency": 7.9, "that_linewidth_without_four_phonon_scattering_percent": 5.2, "cubic_forces_at_classical_thermal_displacements_percent_of_harmonic": 22, "four_phonon_percent_of_heat_carrying_phonons_scattering": 20, "tunnelling_percent_of_conductivity": 44}, "ground_state": {"method": "r²SCAN", "program": "dft", "energy_above_hull_meV_per_atom": 0, "magnetic_order": "none"}, "notes_on_the_results": {"notes": ["The conductivity would be 15% higher without four-phonon scattering, and unchanged in the relaxation-time approximation.", "Our own correction for the longest sound waves, which phono3py's mesh samples poorly, gives 12% of the conductivity.", "The grains' walls are taken to scatter every phonon. The conductivity in grains includes 0.16 W/(m K) of tunnelling, which was calculated again with the walls' scattering added to the modes' widths.", "Tunnelling isn't calculated again for the mean values without four-phonon scattering and with one isotope of each element, but is held at 0.16 W/(m K).", "By the fitted force constants, the lowest optical mode at Γ is 28 cm⁻¹, with 87% of its kinetic energy on Hg and 12% on Cl (11% on Cl2); and the lowest mode of the waves that double the cell, at X, is 19 cm⁻¹, moving the atoms mostly across the wavevector, with 82% of its kinetic energy on Hg and 17% on Cl (14% on Cl2). Under 40 cm⁻¹ the fit can be off by tens of cm⁻¹, and can hide a weak instability. A mode can be low because its atoms are heavy, so these shares needn't show which atom is held most loosely.", "At 300 K its phonons are strongly damped. Heat then also shifts their frequencies, which is left out, and can change the value by a third or more.", "A separate calculation of its harmonic spectrum, by frozen waves, found no imaginary mode at its own wavevectors."]}, "run_times": {"this_property": ["Drawing of randomly displaced supercells: 2 s on 4 vCPUs (Intel Xeon).", "r²SCAN single point, 50 runs: from 15 s (96 atoms, 4 k-points) to 95 s (160 atoms, 2×2×2 k-mesh) on 16 vCPUs, summing to 33 min.", "r²SCAN DFPT permittivity and Born charges with their ground state (32 atoms, 3×3×3 k-mesh, further k-points of its own for the field's response): 36 s on 16 vCPUs (AMD EPYC).", "phono3py and FourPhonon, phonon Boltzmann transport with three-phonon scattering and randomly sampled four-phonon processes, after a fit of force constants to given forces (32 atoms, 125 three-phonon q-points): 2.4 min on 16 vCPUs (AMD EPYC).", "Together these used 9.7 vCPU-hours."]}}